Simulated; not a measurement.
{"formula": "Ba4InTe5", "space_group": "I4", "property": "Bader charges", "method": {"name": "r²SCAN+rVV10, with Bader's analysis of the density", "program": "our DFT code", "known_error": "In our tests on over 100 crystals, our DFT code's and VASP's mean charges of an element differed by 0.01 e in the median, and by about 0.3 e at most, in perchlorates, where our DFT code's match a calculation with all the electrons."}, "notes": ["Sites are numbered by element in the order of the structure's list, and are given only where an element's atoms differ by 0.05 e or more.", "A Bader charge is not an oxidation state: in a salt it's usually smaller, and in an alloy it also counts how the atoms share the space.", "Our own script averages the atoms' charges, and gives any maximum of the density on a bond between two like atoms of a non-metal or metalloid to those atoms.", "The values leave out spin–orbit coupling.", "The remaining notes are on the crystal's structure and ground state.", "r²SCAN+rVV10 can choose the wrong magnetic order, or give one to a crystal that really has none."], "caution": "The crystal's structure or ground state is in some doubt; see the notes after the results.", "structure": {"cell": {"a": 10.897, "c": 6.958}, "sites": [["Ba", "8c", 0.0974, 0.3, 0], ["In", "2a", 0, 0, 0.4606], ["Te", "2a", 0, 0, 0.0353], ["Te", "8c", 0.0958, 0.2869, 0.5004]], "relaxed_in": "r²SCAN+rVV10", "starting_structure": "a calculated one from the Alexandria database"}, "values": {"mean_charges_e": {"Ba": 1.41, "In": 0.7, "Te": -1.26}, "charges_of_unlike_sites_e": {"Te1": -1.13, "Te2": -1.3}, "mean_basin_volumes_Å3": {"Ba": 29.6, "In": 28.3, "Te": 53.3}}, "ground_state": {"method": "r²SCAN+rVV10", "program": "our DFT code", "energy_above_hull_meV_per_atom": 96, "magnetic_order": "antiferromagnetic"}, "notes_on_the_results": {"notes": ["The remaining notes are on the crystal's structure and ground state.", "The ground state's band edges weren't searched for again with spin–orbit coupling, so its gap with that may be too wide.", "In r²SCAN+rVV10, a gap as narrow as this crystal's is often half the real one, or less."]}, "run_times": {"this_property": ["Our DFT code, r²SCAN+rVV10 single point with Bader charges (20 atoms, 60 k-points, spin-polarised): 2.6 min on 16 vCPUs (AMD EPYC)."]}}